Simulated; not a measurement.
{"formula": "SrRhF6", "space_group": "P-1", "property": "magnetic ground state among collinear orders", "method": {"name": "r²SCAN", "program": "dft", "known_error": "On insulators without a U in our tests, it told rightly whether a magnet has a net moment or is an antiferromagnet in 124 of 135, missed measured ordered moments by 0.4 μB on average, and gave an order to 9 of 22 that really have none. Its competing phases and elements may have used one too. Put on one zero, their energies agreed within 0.13 meV per atom in nine of ten, but about one magnetic run in fifty ended in another state."}, "notes": ["The moments are spins alone, and a site's is that within a sphere whose radius is about 0.4 of its atom's shortest bond. That holds only a third to three quarters of a 4d or 5d ion's spin.", "A label such as F1 counts that element's sites, in the structure's order."], "caution": "Some of these results are doubtful; see the notes after them.", "values": {"magnetic_order": "ferromagnetic", "kind_of_order_is_decided_in_this_method": false, "net_moment_μB_per_formula_unit": 1.0, "magnetisation_T": 0.11, "site_moments_μB": {"Rh": 0.58, "F1": 0.06, "F2": 0.07}, "list_of_orders_from_another_structure_or_filling": [{"order": "spins opposed in 1/3 of the Rh–Rh pairs at 4.77 Å and 2/3 at 6.24 Å", "energy_meV_per_magnetic_atom": -63}, {"order": "spins opposed in half of the Rh–Rh pairs at 4.77 Å and 2/3 at 6.24 Å", "energy_meV_per_magnetic_atom": -62}, {"order": "spins opposed in half of the Rh–Rh pairs at 4.77 Å and 1/3 at 6.24 Å", "energy_meV_per_magnetic_atom": -58}, {"order": "spins opposed in 1/3 of the Rh–Rh pairs at 4.77 Å and 1/3 at 6.24 Å", "energy_meV_per_magnetic_atom": -58}, {"order": "parallel spins", "energy_meV_per_magnetic_atom": 0}, {"order": "spins opposed in all of the Rh–Rh pairs at 4.77 Å and none at 6.24 Å", "energy_meV_per_magnetic_atom": 47}]}, "structure": {"cell": {"a": 4.606, "b": 4.765, "c": 4.798, "alpha": 97.97, "beta": 97.88, "gamma": 98.38}, "sites": [["Sr", "1a", 0, 0, 0], ["Rh", "1h", 0.5, 0.5, 0.5], ["F", "2i", 0.1606, 0.5636, 0.2594], ["F", "2i", 0.2593, 0.1648, 0.5657], ["F", "2i", 0.4377, 0.7481, 0.8381]], "relaxed_in": "r²SCAN", "starting_structure": "a calculated one from the Materials Project"}, "ground_state": {"method": "r²SCAN", "program": "dft", "energy_above_hull_meV_per_atom": 0}, "notes_on_the_results": {"notes": ["By their coarse meshes of k-points, the list's energies can be several meV off.", "The crystal's relaxation began in space group R-3m with 8 atoms in the primitive cell, and didn't keep that symmetry.", "The magnetic order is undecided, since an order that lay near or below parallel spins in rougher runs has no final run on this structure. The values are for the lowest that has one.", "This is the lowest state found from 11 collinear starts. The list's distances and energies, per Rh, are from rougher runs with fewer k-points, on the structure to which parallel spins first relaxed. With the two compared states relaxed and with the full k-points, the best other state lies 1.0 meV per Rh higher. The list leaves out further states, from −57 up. In the list, the states at 0 and +47 are metals.", "Parallel spins gain 136 meV per Rh on leaving the crystal's symmetry, under which the electrons share a degenerate level's orbitals equally. That comes from filling some of those orbitals rather than others, together with the distortion, and mostly from the filling if the atoms hardly move.", "Another order, which lay 63 meV per Rh below parallel spins in the rougher runs, has no final run on this state's structure. So their lead may be smaller.", "The list is from before parallel spins gained 136 meV per Rh, so its differences hold much of that gain, and aren't couplings of the spins.", "Without a U, the gap in r²SCAN of a compound with moments on an open d shell can be several times too narrow.", "The ground state leaves out spin–orbit coupling, which is strong on Rh, and can change or remove the moments, and with them the order and any gap."]}}